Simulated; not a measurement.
{"formula": "Zr2WGe2", "space_group": "P4/mbm", "property": "relaxed structure and formation energy", "method": {"name": "r²SCAN", "program": "dft", "known_error": "On alloys and other crystals with few anions or none in our tests, it missed measured formation enthalpies by 0.05 eV per atom and volumes by 1.5% on average. Its competing phases and elements may have used any of our builds. Put on one zero, their energies agreed within 0.13 meV per atom in nine of ten, but about one magnetic run in fifty ended in another state."}, "notes": ["A learned potential took the relaxation's first steps, and DFT finished it. No distortion of lower symmetry was looked for, except any that an order of spins or orbitals brings, so the crystal may be unstable against one.", "The values with spin–orbit coupling rest on a further run, with no atom moved. All the others leave it out.", "The hull is built from a list of measured and predicted phases of these elements, in the same method. Most of those were relaxed by a learned potential and then loosely by DFT, which in a few left the potential's cell as it was.", "In our tests the cohesive energies of 22 transition metals missed by 0.4 eV per atom on average, and a compound carries its elements' errors in proportion.", "The states at the Fermi level are averaged over about 0.1 eV.", "The formation energy is relative to ω-Zr (lower in r²SCAN than its usual form), bcc W and diamond Ge.", "Our list of phases has no other structure of this formula, so none was compared."], "values": {"formation_energy_eV_per_atom": -0.643, "energy_above_hull_meV_per_atom": 56, "cohesive_energy_eV_per_atom": 6.06, "band_gap_eV": 0.0, "states_at_fermi_level_per_eV_per_atom": 0.27, "unenhanced_sommerfeld_coefficient_mJ_per_K2_per_mol_of_atoms": 0.64, "density_g_per_cm3": 9.56, "volume_Å3_per_atom": 17.77, "magnetic_order": "none", "formation_energy_with_spin_orbit_eV_per_atom": -0.641, "band_gap_with_spin_orbit_eV": 0.0, "states_at_fermi_level_with_spin_orbit_per_eV_per_atom": 0.22, "dimensions_of_bonding": 3, "is_polar": false, "nearest_neighbours_Å": {"Ge–Ge": 2.54, "W–Ge": 2.66, "Zr–Ge": 2.68}, "neighbours": {"Zr": "6 Ge (2 at 2.68 and 4 at 2.84 Å), 4 W at 3.16 Å and 5 Zr (1 at 3.34 and 4 at 3.56 Å)", "W": "4 Ge at 2.66 Å and 8 Zr at 3.16 Å [distorted cuboctahedron]", "Ge": "1 Ge at 2.54 Å, 2 W at 2.66 Å and 6 Zr (2 at 2.68 and 4 at 2.84 Å)"}, "shortest_distances_of_other_pairs_Å": {"W–W": 3.82}, "lowest_mixture_of_other_formulas": [{"formula": "ZrGe", "space_group": "Pnma", "share_of_atoms": 0.8, "formation_energy_eV_per_atom": -0.875, "structure_is_from": "the Materials Project"}, {"formula": "W", "share_of_atoms": 0.2}], "energy_above_that_mixture_meV_per_atom": 56}, "structure": {"cell": {"a": 6.816, "c": 3.824}, "sites": [["Zr", "4g", 0.1733, 0.6733, 0], ["W", "2b", 0, 0, 0.5], ["Ge", "4h", 0.368, 0.868, 0.5]], "relaxed_in": "r²SCAN", "before_relaxation": {"source": "a calculated one from the Alexandria database", "space_group": "P4/mbm", "cell": {"a": 6.856, "c": 3.834}, "sites": [["Zr", "4g", 0.1727, 0.6727, 0], ["W", "2b", 0, 0, 0.5], ["Ge", "4h", 0.3676, 0.8676, 0.5]]}}, "notes_on_the_results": {"notes": ["No lower state came from starting with parallel or opposed spins.", "It has no gap, as the valence and conduction bands overlap, by at least 0.64 eV.", "With spin–orbit coupling it has no gap, as the valence and conduction bands overlap by at least 0.55 eV. Without it there is none, as they overlap by at least 0.64 eV. The two overlaps come from different k-points, so a change in them needn't all be the coupling's."]}, "run_times": {"relaxation_and_ground_state": ["The learned potential PET-MAD, first guess at the structure, which DFT may not use (10 atoms): 9 s on 4 vCPUs (AMD EPYC).", "r²SCAN single point, 11 runs: from 8 s (10 atoms, 225 k-points, light settings) to 55 s (20 atoms, 96 k-points, spin-polarised, light settings) on 4 vCPUs (Intel Xeon), summing to 4.1 min.", "r²SCAN single point, 2 runs (20 atoms, spin-polarised, light settings): 17 s (90 k-points) and 23 s (96 k-points) on 16 vCPUs (Intel Xeon).", "r²SCAN relaxation (10 atoms, 216 k-points, 5 steps): 14 s on 4 vCPUs (Intel Xeon).", "r²SCAN single point with band energies, 2 runs (10 atoms, 224 k-points): 18 s (bands at 138 k-points) and 22 s (bands at 418 k-points) on 16 vCPUs (Intel Xeon).", "r²SCAN single point with band energies, 2 runs (10 atoms, 224 k-points): 13 s (bands at 13 k-points) and 16 s (bands at 10 k-points) on 4 vCPUs (Intel Xeon).", "r²SCAN single point with density of states (10 atoms, 108 k-points, 864-point k-mesh for the density of states): 24 s on 4 vCPUs (Intel Xeon).", "r²SCAN+SOC single point with density of states (10 atoms, 108 k-points, 864-point k-mesh for the density of states): 47 s on 16 vCPUs (Intel Xeon).", "r²SCAN+SOC single point with band energies (10 atoms, 108 k-points, bands at 14 k-points): 5 s on 16 vCPUs (AMD EPYC).", "Together these used 57 vCPU-minutes."]}}